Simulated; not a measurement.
{"property": "core-level binding energies and their shifts (XPS)", "surface": "hydroxylated monoclinic ZrO₂(-111), with 4.5 bridging OH per nm²", "species": "What this step leaves on the surface.", "step": "First ligand exchange, on hydroxylated monoclinic ZrO₂(-111), with 4.5 bridging OH per nm²: SiH(NMe₂)₃ binds at O–H and loses NMe₂ as HNMe₂", "equation": "O–H* + SiH(NMe₂)₃ → O–SiH(NMe₂)₂* + HNMe₂", "notation": "A star marks what is bound to the surface. NMe₂ is dimethylamido.", "molecules": ["SiH(NMe₂)₃, tris(dimethylamino)silane (3DMAS)", "HNMe₂, dimethylamine"], "structure_from": "r²SCAN+rVV10 in our DFT code relaxed it, after a search with a learned potential. In that functional the step's energy is -1.59 eV, where a negative one is downhill. That doesn't show that the step occurs, and the product may have lower forms.", "series": ["Core levels after a step on several surfaces: SiH(NMe₂)₃ binds at X–H and loses NMe₂ as HNMe₂, changing the surface", "Core levels after a step on hydroxylated monoclinic ZrO₂(-111), with 4.5 bridging OH per nm²: a precursor of Si binds at O–H and loses NMe₂ as HNMe₂, changing the rest of the precursor"], "slab": "The slab was cut from the bulk crystal, with 3 trilayers, of which the lowest is held. Water was split on it, at places that were sought with the learned potential PET-MAD and ranked in r²SCAN+rVV10. Its back has the same ending, which is held too. Here its cell has 78 O, 36 Zr, 24 H, Si, 4 C and 2 N in all, on 1.33 nm², which makes 0.75 of the added species per nm². Every OH bridges two Zr, whereas half of those on the like face of HfO₂ are terminal, so the two differ in their sites as well as their cation.", "definition": "A binding energy is the energy that takes one electron out of that atom's core shell, with the other electrons relaxed and the nuclei held, as in the main line of an X-ray photoelectron spectrum (XPS). It counts from the clean face's vacuum level, with the substrate's own lines held where they are on the clean face, as spectra are aligned in practice. A measured spectrum counts from the sample's Fermi level, and so lies several eV lower, so it's the distances between the lines here, the substrate's included, that compare with one. A shift is this line less the other, so that a positive one is a higher binding energy. Its initial-state part is the change in the depth of the shell's Kohn–Sham level without a hole, and its final-state part is the rest, which is negative where the hole is better screened. Satellites, multiplets and vibrations are left out.", "method": "Plane-wave PAW DFT in VASP 6.6.1, in r²SCAN, HSE06 and PBEsol, all on that one structure, with a cutoff of 450 eV, real-space projectors, Gaussian smearing of 0.05 eV, the Γ point, and the Coulomb kernel cut off across the vacuum. The PAW files are O, Zr_sv, H, Si_GW, C and N_GW. Each energy is the difference of two self-consistent total energies, with and without the hole (ΔSCF). The hole is spherical and has no spin, and the rest of the core is frozen. The runs have no spin. The electron leaves the slab. Our own classical correction turns the thin slab, with a hole in every cell, into a thick solid with one hole. It treats the hole as a charge in a layered dielectric (after Komsa and Pasquarello, Phys. Rev. Lett. 110, 095505, 2013), whose permittivity is the slab's own answer to a field in r²SCAN. With a hole the bands' fillings are held, with few or no empty bands, so VASP's warnings of too few bands and of their order are expected. The energy is minimised until a step gains under 3 meV, or for at most 16 steps (twice, if those still gain over 30), in PBEsol from the ground state's orbitals, and then in each other functional from the last one's. That aims at the state which grows out of the ground state, though where the hole pulls an empty level down, electrons can drift into it. Charges are Bader's, from critic2, and count the hole's own. They're only a rough guide to a shift, since a hole makes its atom's basin swell, and the border between two atoms of one element moves easily. So a species' gain of Bader electrons overstates what the hole draws from the slab, most of all where its atom is bonded to the surface. A bond here is a distance within about 0.4 Å of the sum of two covalent radii. For H that is 0.3 Å, so a line's fragment may be named without an H that bridges to the surface.", "scale": "The calculation gives only differences, so each functional is made to match one measured line of each element, which no shift depends on: Si 2p3/2 at 107.1 eV in SiH4 gas (our estimate from the 107.3 eV that Ozaki et al., 2016 give for Si 2p, which we take for the doublet's centre); N 1s at 405.52 eV in NH3 gas (as given by Jana and Herbert, 2023); C 1s at 290.84 eV in CH4 gas (as given by Wang and Chong, 2025); Zr 3d5/2 at 178.8 eV from the Fermi level in zirconium (as given by the X-Ray Data Booklet), with HSE06 made to match r²SCAN on ZrCl4 gas instead; O 1s at 539.9 eV in H2O gas (as given by Ozaki et al., 2016). ", "known_errors": "Our lab check was on OH, water and small molecules on oxides, half of them on TiO₂. r²SCAN missed 14 measured shifts between two lines of one element in one sample by 0.30 eV on average, or 11% of their mean size (HSE06 by 0.31 eV and PBEsol by 0.29 eV), and by 1.1 at most, and had the right sign in 14 of the 14 of 0.2 eV or more. It missed 4 distances between lines of unlike elements by 0.34 eV on average, or 0.16% (HSE06 by 0.26 eV and PBEsol by 0.53 eV), and by 0.5 at most. That met our own marks. It had no case like this one, with such a species on this sort of substrate, so these values' errors may be larger. A transition metal's own line in a compound is less sure: r²SCAN missed 6 measured shifts of Ti, Cr, Fe and Co between gases by 0.45 eV on average, or 18% (HSE06 by 0.30 eV). The scale of Zr is set in a metallic crystal, and carries over to other materials less well. On such scales r²SCAN's binding energies of gases were off from measurements by -0.1 to +0.1 eV for Sn, -1.2 to -0.3 eV for Ti, -1.1 to -0.3 eV for Cr, +0.3 to +0.4 eV for Fe and +0.2 to +0.9 eV for Co (at most 0.3%), and no other element was tested. A distance between such a line and another element's has that error too, and shifts between like compounds should be surer. On the molecules by which we chose the PAW files, r²SCAN's shifts differed on average from those of all-electron PySCF, whose whole core relaxes, by 0.18 eV for Si (7%; 6 molecules; 0.11 eV in the final-state part alone), 0.04 eV for N (1%; 8 molecules; 0.02 eV in the final-state part alone), 0.05 eV for C (1%; 10 molecules; 0.03 eV in the final-state part alone), 0.05 eV for Zr (2%; 4 molecules; 0.05 eV in the final-state part alone) and 0.03 eV for O (2%; 8 molecules; 0.05 eV in the final-state part alone). In tests on a few insulators and semiconductors, a line moved by 0.03 eV on average and 0.16 at most with the holes twice as far apart, at the same coverage (21 holes, in PBEsol); by 0.03 eV on average and 0.10 at most with a thicker slab (9 holes, in PBEsol); by 0.01 eV on average and 0.08 at most with a finer k-mesh (15 holes, in PBEsol); by 0.03 eV on average and 0.13 at most with a cutoff of 600 eV and exact projectors (9 holes, in r²SCAN). Between our thin slabs of one compound, the distance of the substrate's own lines from each other varies by up to about 0.4 eV (0.7 in SrTiO₃). No shift of a surface species from a free molecule was checked against measurements, and such a one also has the error of the face's vacuum level. The lines are for this coverage, and include the field of the species in the other cells. In three PBEsol tests outside metals, a quarter of the coverage moved a line by 0.14 to 0.37 eV, or 14 to 27% of the species' change to the vacuum level. A line also depends on its structure: bonds 0.02 Å shorter moved one molecule's Hf 4f by 0.22 eV.", "substrate": {"about": "Its own lines are of a hole on one atom near the clean slab's middle, which is only 5 Å under its outermost atoms, moved by their initial-state shifts to the mean of that element's atoms there.", "binding_energy_eV": {"Zr 3d5/2": {"r²SCAN": 186.1, "HSE06": 186.12, "PBEsol": 185.78}, "O 1s": {"r²SCAN": 534.66, "HSE06": 534.63, "PBEsol": 534.83}}, "standard_deviation_of_those_atoms'_levels_in_r²SCAN_eV": {"Zr": 0.05, "O": 0.22}, "electronic_permittivity_in_the_slab's_middle_in_r²SCAN": 4.9, "change_of_the_vacuum_level_from_the_clean_face's_in_r²SCAN_eV": -0.53}, "lines": [{"line": "Si 2p3/2", "atom": "Si1", "which_is": "Si in C4H13N2Si, bonded to H and 2 N, and to O of the surface", "atoms_like_it_with_itself": 1, "bond_lengths_ang": {"H": [1.48], "N": [1.71, 1.8], "surface O": [1.6]}, "height_over_the_clean_face's_outermost_heavy_atom_ang": 1.3, "binding_energy_eV": {"r²SCAN": 106.02, "HSE06": 106.08, "PBEsol": 105.92}, "shifts": [{"from": "free SiH(NMe2)3's Si bonded to H and 3 N", "eV": {"r²SCAN": -0.14, "HSE06": -0.12, "PBEsol": -0.17}, "initial-state_part_in_r²SCAN_eV": 0.88, "final-state_part_in_r²SCAN_eV": -1.02}], "in_r²SCAN": {"bader_charge_without_and_with_the_hole_e": [3.0, 2.8], "species'_gain_of_bader_electrons_with_the_hole": 0.29, "correction_for_the_hole's_images_already_included_eV": 2.71}}, {"line": "N 1s", "atom": "N2", "which_is": "N in C4H13N2Si, bonded to 2 C and Si, and to Zr of the surface", "atoms_like_it_with_itself": 1, "bond_lengths_ang": {"C": [1.47, 1.48], "Si": [1.8], "surface Zr": [2.5]}, "height_over_the_clean_face's_outermost_heavy_atom_ang": 1.3, "binding_energy_eV": {"r²SCAN": 403.77, "HSE06": 403.87, "PBEsol": 403.89}, "shifts": [{"from": "free SiH(NMe2)3's N bonded to 2 C and Si", "eV": {"r²SCAN": 0.03, "HSE06": 0.08, "PBEsol": -0.02}, "initial-state_part_in_r²SCAN_eV": 1.35, "final-state_part_in_r²SCAN_eV": -1.32}], "in_r²SCAN": {"bader_charge_without_and_with_the_hole_e": [-1.49, -1.32], "species'_gain_of_bader_electrons_with_the_hole": 0.17, "correction_for_the_hole's_images_already_included_eV": 2.71}}, {"line": "C 1s", "atom": "C3", "which_is": "C in C4H13N2Si, bonded to 3 H and N", "atoms_like_it_with_itself": 4, "bond_lengths_ang": {"H": [1.09, 1.1, 1.1], "N": [1.45]}, "height_over_the_clean_face's_outermost_heavy_atom_ang": 2.3, "binding_energy_eV": {"r²SCAN": 290.83, "HSE06": 290.87, "PBEsol": 290.76}, "shifts": [{"from": "free SiH(NMe2)3's C bonded to 3 H and N", "eV": {"r²SCAN": -0.3, "HSE06": -0.27, "PBEsol": -0.35}, "initial-state_part_in_r²SCAN_eV": 0.67, "final-state_part_in_r²SCAN_eV": -0.97}], "in_r²SCAN": {"bader_charge_without_and_with_the_hole_e": [0.37, -0.74], "species'_gain_of_bader_electrons_with_the_hole": 0.09, "range_of_the_like_atoms'_initial-state_shifts_from_this_one_eV": [-0.15, 0.11], "correction_for_the_hole's_images_already_included_eV": 2.87}}, {"line": "N 1s", "atom": "N4", "which_is": "N in C4H13N2Si, bonded to 2 C and Si", "atoms_like_it_with_itself": 1, "bond_lengths_ang": {"C": [1.45, 1.45], "Si": [1.71]}, "height_over_the_clean_face's_outermost_heavy_atom_ang": 2.6, "binding_energy_eV": {"r²SCAN": 403.57, "HSE06": 403.61, "PBEsol": 403.69}, "shifts": [{"from": "free SiH(NMe2)3's N bonded to 2 C and Si", "eV": {"r²SCAN": -0.18, "HSE06": -0.18, "PBEsol": -0.22}, "initial-state_part_in_r²SCAN_eV": 0.72, "final-state_part_in_r²SCAN_eV": -0.9}], "in_r²SCAN": {"bader_charge_without_and_with_the_hole_e": [-1.55, -1.33], "species'_gain_of_bader_electrons_with_the_hole": 0.13, "correction_for_the_hole's_images_already_included_eV": 2.9}}, {"line": "Zr 3d5/2", "atom": "Zr5", "which_is": "surface Zr bonded to 6 O, and to N of the species", "atoms_like_it_with_itself": 1, "bond_lengths_ang": {"O": [2.07, 2.16, 2.18, 2.19, 2.22, 2.25], "species N": [2.5]}, "height_over_the_clean_face's_outermost_heavy_atom_ang": -1.2, "binding_energy_eV": {"r²SCAN": 186.37, "HSE06": 186.44, "PBEsol": 186.01}, "shifts": [{"from": "the substrate's own line", "eV": {"r²SCAN": 0.26, "HSE06": 0.32, "PBEsol": 0.23}, "initial-state_part_in_r²SCAN_eV": 0.31, "final-state_part_in_r²SCAN_eV": -0.05}], "in_r²SCAN": {"bader_charge_without_and_with_the_hole_e": [2.66, 2.67], "correction_for_the_hole's_images_already_included_eV": 2.38}}, {"line": "O 1s", "atom": "O6", "which_is": "surface O bonded to 2 Zr, and to Si of the species", "atoms_like_it_with_itself": 1, "bond_lengths_ang": {"Zr": [2.16, 2.68], "species Si": [1.6]}, "height_over_the_clean_face's_outermost_heavy_atom_ang": -0.1, "binding_energy_eV": {"r²SCAN": 535.26, "HSE06": 535.22, "PBEsol": 535.36}, "shifts": [{"from": "the substrate's own line", "eV": {"r²SCAN": 0.6, "HSE06": 0.59, "PBEsol": 0.53}, "initial-state_part_in_r²SCAN_eV": -0.03, "final-state_part_in_r²SCAN_eV": 0.63}], "in_r²SCAN": {"bader_charge_without_and_with_the_hole_e": [-1.54, -0.9], "correction_for_the_hole's_images_already_included_eV": 2.53}}], "agreement_of_the_functionals": {"shifts_whose_sign_they_agree_on": 5, "shifts_whose_sign_they_disagree_on": 0, "other_shifts_within_0.1_eV_of_zero_in_one_or_more": 1, "their_mean_span": "0.07 eV, or 30% of the shifts' mean size"}, "clean_face's_top_atoms'_binding_energies_in_r²SCAN_eV": ["O bonded to H and 2 Zr, 0.0 Å deep: 535.68", "O bonded to H and 2 Zr, 0.3 Å deep: 536.22", "Zr bonded to 7 O, 1.2 Å deep: 186.55", "O bonded to 3 Zr, 1.2 Å deep: 534.07", "Zr bonded to 6 O, 1.7 Å deep: 185.88", "O bonded to 4 Zr, 2.6 Å deep: 534.58", "Zr bonded to 7 O, 2.0 Å deep: 186.24", "O bonded to 3 Zr, 1.8 Å deep: 534.34", "O bonded to 3 Zr, 2.8 Å deep: 534.17"], "structure": {"about": "In Å, with z along the outward normal. The atoms with lines are numbered, and the rest of the species and the slab's nearest atoms follow.", "cell_ang": [[11.97, 0.0, 0.0], [-4.981, 11.115, 0.0], [0.0, 0.0, 25.0]], "atoms": ["Si1 0.00 0.00 0.00", "N2 1.77 -0.32 -0.08", "C3 -1.36 -2.21 1.00", "N4 -0.80 -0.90 1.22", "Zr5 2.17 -0.29 -2.55", "O6 -0.62 -0.37 -1.43", "H -0.11 1.42 0.40", "C -0.66 -0.55 2.62", "H -1.55 -2.36 -0.06", "H -2.31 -2.32 1.53", "H -0.70 -3.02 1.36", "H -0.29 0.47 2.72", "H 0.02 -1.22 3.16", "H -1.63 -0.60 3.13", "C 2.08 -1.63 0.55", "C 2.58 0.73 0.57", "H 1.49 -2.41 0.08", "H 1.87 -1.60 1.63", "H 3.13 -1.87 0.40", "H 3.64 0.53 0.43", "H 2.34 1.70 0.14", "H 2.39 0.76 1.65", "O 3.22 -1.04 -4.16", "Zr -0.83 -1.73 -3.10", "O 1.16 1.59 -2.23", "O 0.48 -0.20 -3.92", "H 4.52 -0.63 -1.19", "O 1.20 -2.25 -2.36", "O 3.66 1.35 -2.49", "O 3.98 -1.28 -1.66", "H -1.99 -4.33 -1.08", "H -2.08 1.75 -0.94", "O -2.04 0.05 -3.52", "Zr -0.71 1.59 -3.27", "O -2.71 -2.31 -2.51", "O -1.89 2.41 -1.61", "H 5.29 -3.64 -0.97", "O -2.51 -4.96 -1.59", "Zr 2.38 3.12 -2.98", "Zr 4.99 -2.09 -3.38", "Zr 1.68 -4.23 -2.97"]}, "run_times": ["the ground state of a slab in VASP, in PBEsol and then r²SCAN and then HSE06, with its answer to a field (145 atoms): 3,553 s on 16 vCPUs (AMD EPYC).", "a core hole of a slab in VASP, in PBEsol and then r²SCAN and then HSE06, 6 runs (145 atoms): 1,941 to 3,191 s each on 16 vCPUs (AMD EPYC)."]}